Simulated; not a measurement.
{"guest": "O", "face": "TiN(100)", "about": "O on the face and between the atoms under it. That bears on whether it gathers at the face of a growing film of TiN, or is buried in it.", "coverage": "4 O atoms in the cell, or 5.6 on each nm². One goes under the face while the others stay on their sites.", "method": "Plane-wave PAW DFT in VASP 6.6.1, with its usual datasets at 450 eV. rev-vdW-DF2 made the structures, from the proposals of the learned potential PET-MAD. RPBE, BEEF-vdW and r²SCAN+rVV10 are single points on those, with all lengths scaled to each one's own lattice. The face is an ideal one, in a small cell with no other defect, and energies are electronic unless they say otherwise. The slab is Ti48N48, 10.6 Å thick with its lowest 32 atoms held, in a cell of 0.72 nm² by 24.1 Å. Its k-mesh is 3×3 for structures and 4×4 shifted for energies, which are extrapolated from a Gaussian smearing of 0.2 eV, and have a dipole correction. The slab's runs have no spin, and each state was tested for a magnet from one start in rev-vdW-DF2. Against rev-vdW-DF2's, lengths are +1.1% in RPBE, +0.6% in BEEF-vdW, +0.0% in r²SCAN+rVV10. A depth is measured from the surface that a ball of radius 4 Å traces as it rolls over the film's nuclei. An atom is on the face where that is negative, shallow down to 2.15 Å, and deep from there to 4.3 Å.", "search": "PET-MAD relaxed 64 layers on the lone atom's sites, and DFT 1 of them. The layer is the lowest whose atoms all stay apart and on the face. The atom that goes under is PET-MAD's most weakly bound, among those whose removal moves no other by over 0.9 Å, if there are any. PET-MAD relaxed 194 starts of that atom, on the face and under it, and found 37 minima that leave the other atoms on their sites. DFT relaxed the lowest few of each zone. A zone's state is the lowest that ended there. Any structure in which whole planes of the film had slid was set aside, even if lower, since these values are for the unfaulted film. PET-MAD then tried 96 bands between near minima, and 48 pushes of the atom. A top is the highest saddle that DFT converged on the lowest route that was found between two states, and was followed down on both sides. A route may begin at any site on the face whose depth is less than −0.8 Å, since moves along the face are taken to be easier. A lower state or route may exist, and a hop this near the face needn't have the bulk's barrier. Last, as a test, each buried state with a film atom over 0.6 Å off its clean site was shaken at random, by about 0.08 Å an atom, and relaxed again. One such shake can miss an unstable state.", "known_errors": ["Our check against measurements, mostly quoted ones, had only lone atoms in pure metals, with no halogen and only two on a lattice site. It added the interstitials' zero-point energies. For the deepest H's energy against the enthalpy of solution in the bulk, in 14 cases (H), rev-vdW-DF2 was off by a mean 0.11 eV (24% of their mean size), and by 21% in the changes between them, which met our mark. The first figure is 42% in RPBE, 52% in BEEF-vdW and 23% in r²SCAN+rVV10. For the face's state against the deepest, beside the enthalpy of segregation, in 15 cases (C, S, Si and H), rev-vdW-DF2 was off by a mean 0.29 eV (23% of their mean size), and by 56% in the changes between them, which missed our mark. The first figure is 25% in RPBE, 25% in BEEF-vdW and 30% in r²SCAN+rVV10. Those on a lattice site were off by 0.70 eV (50%) and 0.75 eV (79%), against measurements that we had marked beforehand as weak.", "For the barriers against measured ones, most of which are of diffusion in the bulk and were set beside the inner hop's, in 15 cases (C, H, N and O), rev-vdW-DF2 was off by a mean 0.24 eV (18% of their mean size), and by 34% in the changes between them, which missed our mark. The first figure is 17% in RPBE, 19% in BEEF-vdW and 19% in r²SCAN+rVV10.", "In random samples, the differences between a case's states and tops moved by a mean 0.01 eV (1% of their mean size) and at most 0.10 eV, in 174 cases, with two more k-points each way in rev-vdW-DF2. Lone atoms' formation energies then moved by a mean 0.01 eV (1% of their mean size) and at most 0.14 eV, in 171 cases. The Bader charges' grid wasn't tested.", "Our DFT code, a second code with its own datasets, differed on the energies between states and tops by a mean 0.02 eV (1% of their mean size) and at most 0.14 eV, in 122 cases, and in r²SCAN+rVV10 by a mean 0.02 eV (1% of their mean size) and at most 0.15 eV, in 122 cases. It didn't repeat the formation energies.", "On lattice sites, a larger slab moved those differences in rev-vdW-DF2 by a mean 0.11 eV (13% of their mean size) and at most 0.53 eV, in 18 cases, and the formation energies by a mean 0.09 eV (5% of their mean size) and at most 0.59 eV, in 20 cases.", "Between the atoms, a larger slab moved those differences in rev-vdW-DF2 by a mean 0.08 eV (4% of their mean size) and at most 0.37 eV, in 9 cases, and the formation energies by a mean 0.05 eV (4% of their mean size) and at most 0.20 eV, in 9 cases.", "With three times the starts, on the same potential, 1 of 119 states and 1 of 15 tops were new or over 0.05 eV lower."], "states": {"on the face": {"mean_formation_energy_eV": {"from": "H2O less H2, in the gas", "rev-vdW-DF2": -0.05, "RPBE": 0.04, "BEEF-vdW": -0.19, "r²SCAN+rVV10": -0.24, "range": "0.28 eV, 215% of their mean size", "signs": "differ"}, "in_rev-vdW-DF2": {"depth_Å": -1.63, "height_over_the_clean_face's_outermost_atoms_Å": 2.15, "nearest_neighbours_Å": {"Ti": [1.63]}, "nearest_other_guest_Å": 4.21, "bader_charge_e": -0.79, "largest_move_of_a_film_atom_Å": 0.68, "strain_energy_of_the_film_without_its_guests_on_the_structures_mesh_eV": 6.99, "wavenumbers_cm-1": "137 158 869", "it_and_its_neighbours_Å": "O 0.00 0.00 2.15; Ti 0.01 0.00 0.51; O -4.21 -0.01 2.15; O 4.23 -4.23 2.15; O 0.02 4.22 2.15"}}, "shallow": {"energy_over_that_on_the_face_eV": {"rev-vdW-DF2": 2.39, "RPBE": 2.57, "BEEF-vdW": 2.51, "r²SCAN+rVV10": 2.67, "range": "0.28 eV, 11% of their mean size", "signs": "agree"}, "in_rev-vdW-DF2": {"depth_Å": 0.26, "height_over_the_clean_face's_outermost_atoms_Å": -0.01, "nearest_neighbours_Å": {"N": [1.53], "Ti": [2.15, 2.15, 2.24]}, "nearest_other_guest_Å": 3.06, "bader_charge_e": -1.0, "largest_move_of_a_film_atom_Å": 1.36, "strain_energy_of_the_film_without_its_guests_on_the_structures_mesh_eV": 7.94, "wavenumbers_cm-1": "296 362 518", "it_and_its_neighbours_Å": "O 0.00 0.00 -0.01; N 0.83 0.75 1.04; Ti -2.07 0.14 0.56; Ti 0.15 -2.14 -0.13; Ti 0.13 0.14 -2.24; O -2.13 0.08 2.19; O -1.96 -4.09 2.18; O 2.36 -4.09 2.14"}}, "deep": {"energy_over_that_on_the_face_eV": {"rev-vdW-DF2": 3.36, "RPBE": 3.53, "BEEF-vdW": 3.53, "r²SCAN+rVV10": 3.45, "range": "0.17 eV, 5% of their mean size", "signs": "agree"}, "in_rev-vdW-DF2": {"depth_Å": 2.9, "height_over_the_clean_face's_outermost_atoms_Å": -3.09, "nearest_neighbours_Å": {"Ti": [1.92, 1.92, 1.92, 1.92], "N": [2.16, 2.18, 2.18, 2.18]}, "nearest_other_guest_Å": 6.31, "bader_charge_e": -1.09, "largest_move_of_a_film_atom_Å": 0.81, "strain_energy_of_the_film_without_its_guests_on_the_structures_mesh_eV": 8.12, "wavenumbers_cm-1": "622 637 683", "it_and_its_neighbours_Å": "O 0.00 0.00 -3.09; Ti 1.07 1.07 -4.26; Ti -1.13 1.06 -1.96; Ti 1.06 -1.13 -1.96; Ti -1.05 -1.05 -4.31; N -1.17 -1.17 -1.71; N 1.23 1.23 -1.79; N -1.20 1.21 -4.45; N 1.21 -1.20 -4.45; O -3.14 1.12 2.26; O -3.21 -3.20 2.27; O 1.13 -3.14 2.26"}}}, "barriers": {"rates": "By transition-state theory for one atom, at kT/h over the highest in free energy of the top and the two states, with no tunnelling or count of equivalent paths. Only that atom vibrates, harmonically and as in rev-vdW-DF2, with modes under 50 cm⁻¹ raised to that. At a top it has the two modes across its own motion.", "°C": [200, 300, 400], "from the face to the shallow state": {"route": "PET-MAD's route has 1 saddle. DFT tried the tops of 3 routes.", "inward": {"barrier_eV": {"rev-vdW-DF2": 2.7, "RPBE": 2.71, "BEEF-vdW": 2.75, "r²SCAN+rVV10": 3.02, "range": "0.32 eV, 11% of their mean size"}, "rev-vdW-DF2_zero_point_change_to_the_top_eV": 0.0, "rev-vdW-DF2_prefactor_at_300_°C_per_s": "1.8e+12", "log10_rate_constant_per_s": {"rev-vdW-DF2": [-16.4, -11.4, -7.9], "RPBE": [-16.5, -11.5, -8.0], "BEEF-vdW": [-17.0, -11.9, -8.3], "r²SCAN+rVV10": [-19.8, -14.2, -10.3], "range": [3.4, 2.8, 2.4]}}, "outward": {"barrier_eV": {"rev-vdW-DF2": 0.3, "RPBE": 0.13, "BEEF-vdW": 0.24, "r²SCAN+rVV10": 0.35, "range": "0.22 eV, 86% of their mean size"}, "rev-vdW-DF2_zero_point_change_to_the_top_eV": 0.0, "rev-vdW-DF2_prefactor_at_300_°C_per_s": "4.9e+12", "log10_rate_constant_per_s": {"rev-vdW-DF2": [9.5, 10.1, 10.5], "RPBE": [11.3, 11.5, 11.7], "BEEF-vdW": [10.2, 10.6, 10.9], "r²SCAN+rVV10": [9.0, 9.6, 10.1], "range": [2.3, 1.9, 1.6]}}, "top_in_rev-vdW-DF2": {"depth_Å": -0.48, "height_over_the_clean_face's_outermost_atoms_Å": 0.62, "nearest_neighbours_Å": {"N": [1.44], "Ti": [1.99, 2.05]}, "nearest_other_guest_Å": 2.91, "bader_charge_e": -0.89, "largest_move_of_a_film_atom_Å": 1.26, "strain_energy_of_the_film_without_its_guests_on_the_structures_mesh_eV": 8.33, "wavenumbers_cm-1": "474 631", "it_and_its_neighbours_Å": "O 0.00 0.00 0.62; N 0.95 1.04 0.91; Ti 0.28 -1.83 -0.10; Ti -1.99 0.45 0.71; O -2.32 0.50 2.31; O -1.84 -3.77 2.19; O 2.52 -3.77 2.14"}, "minima_on_its_two_sides_in_rev-vdW-DF2": {"outer": {"is": "on the face", "depth_Å": -1.34, "eV_against_the_top_on_the_structures_mesh": -1.03}, "inner": {"is": "shallow", "depth_Å": 0.26, "eV_against_the_top_on_the_structures_mesh": -0.26}}}, "from the shallow state to the deep state": {"route": "PET-MAD's route has 8 saddles, of which DFT tried the highest 4.", "inward": {"no_single_barrier_or_rate": "In rev-vdW-DF2 on the structures' mesh, the route passes a minimum 1.92 eV under this state, at a depth of 2.5 Å, from which it has to climb 4.31 eV. That minimum would hold the atom, and the top's height wouldn't give the time that this way takes.", "top_over_this_state_eV": {"rev-vdW-DF2": 2.75, "RPBE": 2.08, "BEEF-vdW": 2.22, "r²SCAN+rVV10": 2.37, "range": "0.67 eV, 28% of their mean size"}}, "outward": {"no_single_barrier_or_rate": "In rev-vdW-DF2 on the structures' mesh, the route passes a minimum 2.88 eV under this state, at a depth of 2.5 Å, from which it has to climb 4.83 eV. That minimum would hold the atom, and the top's height wouldn't give the time that this way takes.", "top_over_this_state_eV": {"rev-vdW-DF2": 1.77, "RPBE": 1.13, "BEEF-vdW": 1.2, "r²SCAN+rVV10": 1.59, "range": "0.64 eV, 45% of their mean size"}}, "top_in_rev-vdW-DF2": {"depth_Å": 1.26, "height_over_the_clean_face's_outermost_atoms_Å": -0.6, "nearest_neighbours_Å": {"Ti": [1.83, 2.11]}, "nearest_other_guest_Å": 3.16, "bader_charge_e": -1.12, "largest_move_of_a_film_atom_Å": 2.79, "strain_energy_of_the_film_without_its_guests_on_the_structures_mesh_eV": 15.27, "wavenumbers_cm-1": "305 567", "it_and_its_neighbours_Å": "O 0.00 0.00 -0.60; Ti 0.78 0.51 -2.18; Ti 0.72 -1.78 0.28; O -1.46 0.68 2.19; O -3.24 -1.60 2.06; O 0.31 -1.69 2.05"}, "minima_on_its_two_sides_in_rev-vdW-DF2": {"outer": {"is": "with one of the film's atoms moved by over 1.5 Å", "depth_Å": 0.94, "eV_against_the_top_on_the_structures_mesh": -0.95}, "inner": {"is": "with one of the film's atoms moved by over 1.5 Å", "depth_Å": 2.46, "eV_against_the_top_on_the_structures_mesh": -4.83}}}}, "doubts": ["Some of these results are doubtful; see the notes after them."], "notes_on_the_results": {"doubts": ["The state on the face isn't the lowest that was found. A structure with one of the film's atoms moved by over 1.5 Å lies 0.47 eV lower, in rev-vdW-DF2 on the structures' mesh, and such structures weren't sought for themselves.", "The shallow state has one of the film's atoms 1.4 Å off its site, so its energy includes that rearrangement.", "The deep state isn't the lowest that was found. A structure with one of the film's atoms moved by over 1.5 Å lies 2.88 eV lower, in rev-vdW-DF2 on the structures' mesh, and such structures weren't sought for themselves.", "The top before the shallow state may be too high, as another route couldn't be settled in DFT. The search hadn't ended after 70 DFT calculations."]}, "run_times": ["rev-vdW-DF2 single points on a crystal at several volumes in VASP (2 atoms): 486 s on 16 vCPUs (AMD EPYC).", "RPBE single points on a crystal at several volumes in VASP (2 atoms): 38 s on 16 vCPUs (AMD EPYC).", "BEEF-vdW single points on a crystal at several volumes in VASP (2 atoms): 399 s on 16 vCPUs (AMD EPYC).", "r²SCAN+rVV10 single points on a crystal at several volumes in VASP (2 atoms): 128 s on 16 vCPUs (AMD EPYC).", "a search with the learned potential PET-MAD, 9 runs (96 to 100 atoms): 17 to 9,943 s each on 16 vCPUs (AMD EPYC, Intel Xeon).", "rev-vdW-DF2 relaxation of a slab in VASP, with the learned potential PET-MAD choosing the steps, 17 runs (96 to 100 atoms): 1,115 to 5,318 s each on 16 vCPUs (AMD EPYC, Intel Xeon).", "rev-vdW-DF2 single point on a slab in VASP, with Bader's charges by critic2, 7 runs (96 to 100 atoms): 1,274 to 2,200 s each on 16 vCPUs (AMD EPYC, Intel Xeon).", "RPBE, BEEF-vdW and r²SCAN+rVV10 single points on a slab in VASP, 6 runs (96 to 100 atoms): 5,135 to 9,697 s each on 16 vCPUs (AMD EPYC, Intel Xeon).", "rev-vdW-DF2 test for spin in VASP (96 atoms): 16,120 s on 16 vCPUs (AMD EPYC).", "rev-vdW-DF2 test for spin, force constants of a guest, and single point without it in VASP, 5 runs (100 atoms): 7,408 to 22,280 s each on 16 vCPUs (AMD EPYC).", "rev-vdW-DF2 search for a saddle in VASP, with the learned potential PET-MAD choosing the steps, 8 runs (100 atoms): 2,654 to 15,893 s each on 16 vCPUs (AMD EPYC).", "rev-vdW-DF2 relaxations from a saddle's two sides in VASP, with the learned potential PET-MAD choosing the steps, 3 runs (100 atoms): 5,604 to 23,564 s each on 16 vCPUs (AMD EPYC).", "rev-vdW-DF2 band between two minima in VASP, with the learned potential PET-MAD choosing the steps (100 atoms): 29,005 s on 32 vCPUs (AMD EPYC).", "rev-vdW-DF2 relaxation of a molecule, and its single points in four functionals, in VASP, 2 runs (2 to 3 atoms): 132 to 209 s each on 16 vCPUs (AMD EPYC)."]}